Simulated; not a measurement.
{"title": "Dissociative adsorption, on bare InAs(110): SiH₃(NiPr₂) dissociates at its bond to NiPr₂", "sort": "dissociative adsorption", "process": "Steps of this sort occur in chemical vapour and atomic layer deposition. These molecules and this surface are one of many combinations that were calculated for comparison, and need not be a working process.", "equation": "SiH₃(NiPr₂) → SiH₃* + NiPr₂*", "notation": "A star marks what is bound to the surface. NiPr₂ is diisopropylamido.", "surface": "bare InAs(110)", "molecules": ["SiH₃(NiPr₂), (diisopropylamino)silane (DIPAS)"], "series": [{"series": "on several surfaces: SiH₃(NiPr₂) dissociates at its bond to NiPr₂", "what_changes": "the surface", "here": "bare InAs(110)"}], "method": {"slab": "The slab was cut from the bulk crystal, with 5 atomic layers and a bare, relaxed back. The lowest 2 are held. The cell has r²SCAN+rVV10's own lattice constants. For this record DFT relaxed all but the 24 held atoms of the slab's 60 (In₃₀As₃₀), in a periodic cell of 12.90 by 12.16 Å at 90° (1.57 nm²) that is 27.5 Å high.", "dft": "Plane-wave PAW DFT in our DFT code, with a cutoff of 510 eV (around which the plane waves fade out), a 2×2 mesh of k-points shifted from Γ by 0.5 and 0.5 of a step, Gaussian smearing of 0.01 eV and a dipole correction. Each gas is one molecule in a box, at the same cutoff. Structures were converged on r²SCAN+rVV10's own forces, to 0.03 eV/Å unless a doubt says otherwise, by our optimiser, in which a learned potential only chooses the next point. Each energy is then a single point with a search for lower electronic states, magnetic ones included. The values in HSE06-D3(BJ), rev-vdW-DF2 and RPBE are such single points on r²SCAN+rVV10's structures, and not those methods' own minima or saddles. RPBE has no dispersion term, so can put a state that dispersion binds, as it does a large adsorbed molecule, far too high.", "search": "Paths were searched with the potential PET-MAD (PET-MAD-S 1.6, learned from r²SCAN without spin), with D3(BJ) added. From 2 choices of reacting atoms it relaxed 224 poses with the bonds half made, tried to climb from 41 of them to saddles, and drove the bonds from 20 other starts, and found 22 paths, repeats included. The choices were of these sorts: with the molecule's Si brought to an As atom bonded to three In, and its N to an In atom bonded to three As, across the bond between those; with the molecule's Si brought to an As atom bonded to four In, and its N to an In atom bonded to three As, across the bond between those. A second learned potential made 175 further searches for saddles and relaxed 200 poses of the adsorbed gas. The path that is given began as the second potential's proposal. 7 of the lowest paths were then tried in DFT. The record gives one that runs downhill from the gas if there is one, and otherwise the lowest, preferring those without side reactions. Each saddle has a negative curvature in DFT, and was followed down on both sides. A lower path, or another reaction altogether, may exist. Any barrier between the gas and the path's start wasn't searched for in DFT.", "zero_point_terms": "They are harmonic, from the vibrations of 15 atoms at and around the reacting bonds, with all the others held. Each is for r²SCAN+rVV10's own states, and needn't suit a method whose value is between others. None is given for a value whose free molecule isn't wholly among those atoms.", "warnings": "The optimiser's points go through the program's interface for dynamics, which can warn of a trajectory's energy whenever the search jumps to an unrelated structure. A real change of electronic state at a given structure shows against its single point, and is then listed as a doubt."}, "known_errors": ["This sort of step missed our check against measurements. Against 2 measured activation energies of water's and methanol's sticking on Si(001), with zero-point terms added, r²SCAN+rVV10 was off by 0.45 eV on average (123% of their mean size), and too low in each. On the same structures the error was 0.27 eV (74%) in HSE06-D3(BJ), 0.33 eV (92%) in rev-vdW-DF2, 0.15 eV (40%) in RPBE. An apparent activation energy of sticking is only a rough measure of the saddle's energy from the gas. No precursor was checked.", "In 97 random steps of this kind, searched with one potential, a second search with twice the tries found a path more than 0.1 eV lower, or one with no barrier, in 16, where barriers averaged 0.9 eV. Three slower ones hadn't ended, and neither search can find a mechanism that wasn't among its routes.", "On our structures, mostly of non-metals, VASP's single points repeated 133 of r²SCAN+rVV10's barriers to 0.008 eV on average (1% of their mean size), and 159 reaction energies to 0.012 eV (1%). A finer k-mesh moved such values by under 0.01 eV on average (under 1%), and by 0.17 eV at most.", "Energies are electronic ones, extrapolated to no smearing, with no zero-point, thermal or entropy terms and no spin–orbit coupling. They hold for this slab and coverage, and the slab's size wasn't varied for this case."], "doubts": ["Some of these results are doubtful; see the notes after them."], "reacting_bonds": {"site_and_mechanism": "with the molecule's Si brought to an As atom bonded to three In, and its N to an In atom bonded to three As, across the bond between those", "bonds_to_form": ["Si61–As55", "N68–In49"], "bonds_to_break": ["Si61–N68"], "bonds_free_to_break_or_stay": ["As55–In49"]}, "outcome": "One saddle was found on the path.", "values": [{"quantity": "barrier", "definition": "The energy of the saddle less that of the adsorbed complex. The path itself starts 0.38 eV above the latter, and no barrier between those two was calculated.", "eV": {"r²SCAN+rVV10": 1.42, "HSE06-D3(BJ)": 1.4, "rev-vdW-DF2": 1.38, "RPBE": 1.3}, "agreement": "The slab's 3 methods with dispersion span 0.04 eV, or 3% of r²SCAN+rVV10's value.", "zero_point_term_to_add_eV": {"r²SCAN+rVV10": -0.05}}, {"quantity": "saddle's energy from the gas", "definition": "The energy of the saddle less that of the reactants apart. It's negative where the saddle lies below the gas's level.", "eV": {"r²SCAN+rVV10": 0.61, "HSE06-D3(BJ)": 0.41, "rev-vdW-DF2": 0.76, "RPBE": 2.06}, "agreement": "The slab's 3 methods with dispersion agree on the sign, and span 0.35 eV, or 57% of r²SCAN+rVV10's value. RPBE, without dispersion, has the same sign as r²SCAN+rVV10."}, {"quantity": "reverse barrier", "definition": "The energy of the saddle less that of the path's end.", "eV": {"r²SCAN+rVV10": 0.67, "HSE06-D3(BJ)": 0.73, "rev-vdW-DF2": 0.66, "RPBE": 0.86}, "agreement": "The slab's 3 methods with dispersion span 0.07 eV, or 10% of r²SCAN+rVV10's value.", "zero_point_term_to_add_eV": {"r²SCAN+rVV10": 0.02}}, {"quantity": "largest rise", "definition": "Each method's own largest rise from one state to a later one, between the reactants and the products, among the states that it calculated. In r²SCAN+rVV10 it's from the adsorbed complex to the saddle.", "eV": {"r²SCAN+rVV10": 1.42, "HSE06-D3(BJ)": 1.4, "rev-vdW-DF2": 1.38, "RPBE": 2.06}, "agreement": "The slab's 3 methods with dispersion span 0.04 eV, or 3% of r²SCAN+rVV10's value.", "zero_point_term_to_add_eV": {"r²SCAN+rVV10": -0.05}}, {"quantity": "adsorption energy", "definition": "The energy of the adsorbed complex less that of the reactants apart. It's negative where the gas binds, before it reacts. Only places near the reacting sites were searched.", "eV": {"r²SCAN+rVV10": -0.81, "HSE06-D3(BJ)": -0.99, "rev-vdW-DF2": -0.62, "RPBE": 0.76}, "agreement": "The slab's 3 methods with dispersion agree on the sign, and span 0.37 eV, or 46% of r²SCAN+rVV10's value. RPBE, without dispersion, has the opposite sign to r²SCAN+rVV10."}, {"quantity": "reaction energy", "definition": "The energy of the path's end less that of the reactants apart. It's negative where the step releases energy. The product is the minimum in which this path ends, and may not be the lowest.", "eV": {"r²SCAN+rVV10": -0.06, "HSE06-D3(BJ)": -0.32, "rev-vdW-DF2": 0.09, "RPBE": 1.2}, "agreement": "The slab's 3 methods with dispersion disagree on the sign, and span 0.41 eV. RPBE, without dispersion, has the opposite sign to r²SCAN+rVV10."}, {"quantity": "reaction energy to the lowest product found", "definition": "The same equation's energy, to the lowest product of a separate search over sites and conformers, which a learned potential proposed and DFT relaxed. No path to that product was calculated. This case's series take this value. Its route or site, before it relaxed: with the molecule's Si brought to an As atom bonded to three In, and its N to an In atom bonded to three As, across the bond between those. In it In49 is bonded to N68, As59, As43 and As55; As55 is bonded to Si61, In51, In40 and In49; Si61 is bonded to H62, H63, H64 and As55; N68 is bonded to C66, C69 and In49.", "eV": {"r²SCAN+rVV10": -0.23, "HSE06-D3(BJ)": -0.51, "rev-vdW-DF2": -0.06, "RPBE": 1.07}, "agreement": "The slab's 3 methods with dispersion agree on the sign, and span 0.45 eV, or 196% of r²SCAN+rVV10's value. RPBE, without dispersion, has the opposite sign to r²SCAN+rVV10."}], "rate_constants": {"about": "log₁₀ of rates in s⁻¹ over one saddle at one site, by harmonic transition-state theory. Each takes its method's energies, and r²SCAN+rVV10's quantum vibrations of the atoms that the zero-point terms cover, with those under 50 cm⁻¹ raised to that. The spread is that of the methods with dispersion. It isn't the whole error, since tunnelling, other paths, anharmonic motion and the other atoms' entropy are left out. None is given where a barrier is too low for the theory, or from a molecule that the method binds by under 3kT. They haven't been checked against measurements, and aren't rates of growth or etching.", "tables": [{"of": "From the adsorbed complex over the saddle. The molecule can desorb instead, so this doesn't rank gases by how readily they react.", "rates": [{"celsius": 100, "log10_per_second": {"r²SCAN+rVV10": -6.4, "HSE06-D3(BJ)": -6.2, "rev-vdW-DF2": -5.8, "RPBE": null}, "spread_in_decades": 0.6}, {"celsius": 200, "log10_per_second": {"r²SCAN+rVV10": -2.4, "HSE06-D3(BJ)": -2.3, "rev-vdW-DF2": -2.0, "RPBE": null}, "spread_in_decades": 0.4}, {"celsius": 300, "log10_per_second": {"r²SCAN+rVV10": 0.1, "HSE06-D3(BJ)": 0.3, "rev-vdW-DF2": 0.5, "RPBE": null}, "spread_in_decades": 0.4}, {"celsius": 400, "log10_per_second": {"r²SCAN+rVV10": 1.9, "HSE06-D3(BJ)": 2.0, "rev-vdW-DF2": 2.3, "RPBE": null}, "spread_in_decades": 0.4}]}, {"of": "Backwards from the path's end over the saddle.", "rates": [{"celsius": 100, "log10_per_second": {"r²SCAN+rVV10": 2.4, "HSE06-D3(BJ)": 1.7, "rev-vdW-DF2": 2.6, "RPBE": -0.1}, "spread_in_decades": 0.9}, {"celsius": 200, "log10_per_second": {"r²SCAN+rVV10": 4.4, "HSE06-D3(BJ)": 3.8, "rev-vdW-DF2": 4.4, "RPBE": 2.4}, "spread_in_decades": 0.6}, {"celsius": 300, "log10_per_second": {"r²SCAN+rVV10": 5.6, "HSE06-D3(BJ)": 5.1, "rev-vdW-DF2": 5.7, "RPBE": 4.0}, "spread_in_decades": 0.6}, {"celsius": 400, "log10_per_second": {"r²SCAN+rVV10": 6.5, "HSE06-D3(BJ)": 6.1, "rev-vdW-DF2": 6.5, "RPBE": 5.1}, "spread_in_decades": 0.4}]}]}, "states": {"about": "All of these are r²SCAN+rVV10's, unless a key names another method. An atom's number is its place in the cell, and a bonded neighbour is any atom within about 1.3 times the sum of the covalent radii, which at a saddle can be a mere contact. Energies count from the surface before the step, with any arriving gas far away. An imaginary wavenumber is from DFT's curvature along a direction that the optimiser's model gave, so its size is a lower limit. Stiff vibrations are the harmonic ones above 1300 cm⁻¹, of the atoms around the reacting bonds alone. A slab's gap and edges are those of the whole thin slab at its k-points, surface states and underside included, so they aren't the material's own. Those points omit Γ, so they can overstate even the slab's gap, and serve only to compare states. Where a molecule has no bound empty level, its LUMO is a state of its box. The dipole is the whole cell's, and is positive where its positive end is on top.", "in_order": [{"state": "the surface before the step", "is": "a minimum", "lengths_Å": {"As55–In49": 2.61}, "bonded_neighbours_Å": {"In49": "As43 2.60, As55 2.61, As59 2.61", "As55": "In51 2.61, In49 2.61, In40 2.66"}, "bader_charges_e": {"In49": 0.74, "As55": -0.68}, "gap_eV": {"r²SCAN+rVV10": 1.69, "HSE06-D3(BJ)": 2.0}, "band_edges_from_the_vacuum_eV": {"r²SCAN+rVV10": {"highest_filled": -5.4, "lowest_empty": -3.71}, "HSE06-D3(BJ)": {"highest_filled": -5.54, "lowest_empty": -3.54}}, "dipole_e_Å": 0.0}, {"state": "the arriving gas", "is": "a molecule of SiC₆H₁₇N", "lengths_Å": {"Si61–N68": 1.72}, "stiff_vibrations_per_cm": [1373, 1407, 2146, 2210, 2216, 3000, 3028], "bonded_neighbours_Å": {"Si61": "H63 1.48, H64 1.48, H62 1.49, N68 1.72", "N68": "C66 1.47, C69 1.47, Si61 1.72"}, "bader_charges_e": {"Si61": 2.9, "N68": -1.54}, "homo_lumo_gap_eV": {"r²SCAN+rVV10": 4.97, "HSE06-D3(BJ)": 5.33}}, {"state": "the adsorbed complex", "is": "a minimum off the path, the lowest that was found with the gas whole, which may lie at another site", "energy_eV": -0.81, "lengths_Å": {"Si61–N68": 1.78, "N68–In52": 2.64, "Si61–In52": 3.33}, "bonded_neighbours_Å": {"In52": "As58 2.63, As56 2.64, As46 2.70, N68 2.64", "Si61": "H63 1.47, H64 1.48, H62 1.49, N68 1.78", "N68": "C69 1.49, C66 1.50, Si61 1.78, In52 2.64"}, "bader_charges_e": {"In52": 0.85, "Si61": 2.86, "N68": -1.47, "sum over the atoms from the gas": 0.0}, "gap_eV": {"r²SCAN+rVV10": 1.68, "HSE06-D3(BJ)": 2.0}, "dipole_e_Å": 0.61, "other_bonds_since_the_reactants": "In52–N68 formed"}, {"state": "the path's start", "is": "a minimum", "energy_eV": -0.43, "lengths_Å": {"Si61–As55": 3.63, "N68–In49": 2.73, "Si61–N68": 1.78, "As55–In49": 2.62}}, {"state": "the saddle", "is": "a saddle", "energy_eV": 0.61, "lengths_Å": {"Si61–As55": 2.5, "N68–In49": 2.36, "Si61–N68": 2.08, "As55–In49": 2.62}, "angles_deg": {"N68–Si61–As55": 82, "In49–As55–Si61": 79, "Si61–N68–In49": 94, "As55–In49–N68": 74}, "imaginary_wavenumber_per_cm": 52, "stiff_vibrations_per_cm": [1384, 1424, 1797, 2131, 2181, 2953, 2997], "bonded_neighbours_Å": {"In49": "N68 2.36, As55 2.62, As59 2.63, As43 2.69", "As55": "Si61 2.50, In40 2.59, In51 2.61, In49 2.62", "Si61": "H62 1.49, H63 1.49, H64 1.55, N68 2.08, As55 2.50", "N68": "C69 1.49, C66 1.49, Si61 2.08, In49 2.36"}, "bader_charges_e": {"In49": 0.95, "As55": -0.93, "Si61": 2.61, "N68": -1.28, "sum over the atoms from the gas": -0.13}, "gap_eV": {"r²SCAN+rVV10": 1.66, "HSE06-D3(BJ)": 2.01}, "dipole_e_Å": 0.27}, {"state": "the path's end", "is": "a minimum", "energy_eV": -0.06, "lengths_Å": {"Si61–As55": 2.34, "N68–In49": 2.08, "Si61–N68": 4.86, "As55–In49": 2.82}, "stiff_vibrations_per_cm": [1384, 1406, 2150, 2177, 2227, 2937, 2949], "bonded_neighbours_Å": {"In49": "N68 2.08, As59 2.62, As43 2.67, As55 2.82", "As55": "Si61 2.34, In51 2.63, In40 2.66, In49 2.82", "Si61": "H62 1.48, H63 1.49, H64 1.49, As55 2.34", "N68": "C66 1.46, C69 1.47, In49 2.08"}, "bader_charges_e": {"In49": 1.07, "As55": -1.04, "Si61": 2.5, "N68": -1.18, "sum over the atoms from the gas": -0.11}, "gap_eV": {"r²SCAN+rVV10": 1.1, "HSE06-D3(BJ)": 1.74}, "dipole_e_Å": 0.09}]}, "structures": {"about": "Positions in Å of the reacting groups and the atoms that hold them, with the vacuum along +z. The slab is periodic in its plane, so two bonded atoms may be printed a cell apart. The minima and saddles are r²SCAN+rVV10's.", "the path's start": "In40 6.47 3.00 12.72; As43 4.30 -1.43 12.91; In49 4.30 0.55 14.77; In51 8.62 0.43 14.36; As55 6.57 1.83 15.07; As59 2.03 1.84 15.07; Si61 4.32 2.08 17.91; H62 5.57 2.38 18.66; H63 3.15 2.39 18.77; H64 4.27 2.96 16.72; C65 5.85 -1.61 17.07; C66 5.60 -0.32 17.83; C67 5.87 -0.53 19.32; N68 4.30 0.35 17.49; C69 2.99 -0.28 17.83; C70 2.68 -1.55 17.05; C71 2.73 -0.53 19.32; H72 5.28 -2.45 17.46; H73 5.63 -1.52 16.00; H74 6.91 -1.88 17.16; H75 6.35 0.40 17.47; H76 5.33 -1.39 19.72; H77 5.62 0.35 19.92; H78 6.94 -0.72 19.46; H79 2.26 0.47 17.51; H80 3.22 -2.42 17.41; H81 2.89 -1.44 15.98; H82 1.61 -1.78 17.14; H83 3.02 0.32 19.94; H84 1.66 -0.70 19.47; H85 3.26 -1.41 19.68", "the saddle": "In40 6.45 3.15 12.59; As43 4.28 -1.50 12.89; In49 4.21 0.34 14.84; In51 8.73 0.39 14.38; As55 6.47 1.65 14.70; As59 2.04 1.81 15.07; Si61 5.46 2.66 16.75; H62 6.37 2.71 17.92; H63 4.03 3.01 17.01; H64 5.78 4.04 16.11; C65 6.08 -1.52 16.88; C66 6.08 -0.11 17.46; C67 6.41 -0.17 18.95; N68 4.89 0.69 17.08; C69 3.67 0.62 17.93; C70 3.06 -0.78 18.00; C71 3.75 1.23 19.34; H72 5.28 -2.15 17.28; H73 5.97 -1.50 15.79; H74 7.03 -2.02 17.09; H75 6.92 0.41 17.00; H76 5.71 -0.80 19.50; H77 6.42 0.82 19.41; H78 7.40 -0.61 19.07; H79 2.95 1.24 17.39; H80 3.66 -1.47 18.60; H81 2.93 -1.22 17.00; H82 2.07 -0.72 18.46; H83 4.34 2.16 19.34; H84 2.74 1.48 19.66; H85 4.17 0.55 20.07", "the path's end": "In40 6.43 3.03 12.63; As43 4.29 -1.48 12.85; In49 3.94 0.04 15.01; In51 8.76 0.39 14.38; As55 6.37 1.43 14.75; As59 2.05 1.86 15.13; Si61 6.72 3.11 16.34; H62 7.03 2.55 17.68; H63 5.49 3.94 16.43; H64 7.85 4.00 15.92; C65 4.76 -3.04 17.90; C66 5.13 -1.73 17.18; C67 6.31 -1.07 17.90; N68 3.99 -0.87 16.87; C69 3.27 -0.12 17.91; C70 2.81 -0.96 19.10; C71 3.97 1.15 18.40; H72 4.56 -2.89 18.95; H73 3.89 -3.50 17.43; H74 5.60 -3.74 17.82; H75 5.51 -2.04 16.20; H76 6.09 -0.88 18.95; H77 6.59 -0.13 17.43; H78 7.18 -1.74 17.87; H79 2.35 0.22 17.42; H80 3.64 -1.20 19.77; H81 2.33 -1.88 18.78; H82 2.08 -0.38 19.68; H83 4.25 1.79 17.56; H84 3.30 1.74 19.04; H85 4.87 0.94 18.98"}, "notes_on_the_results": {"doubts": ["Another proposed path, which might be lower, came to nothing in DFT. It reacted in another way first."]}, "run_times": ["search for the step's paths with the learned potential PET-MAD and D3(BJ) (85 atoms): 4,026 s on 16 vCPUs (AMD EPYC).", "first guesses at the step's saddles with the learned potential PET-MAD and D3(BJ) (85 atoms): 304 s on 16 vCPUs (AMD EPYC).", "searches for saddles and their ends with a learned potential, and not DFT, 3 runs (85 atoms): 8 to 54 s each on one shared H100.", "turning groups about their bonds, with no energies: 3 s on 4 vCPUs (Intel Xeon).", "relaxations with a learned potential, and not DFT, 2 runs (85 atoms): 22 to 30 s each on one shared H100.", "checks of the proposed structures with the learned potential PET-MAD and D3(BJ), 2 runs (85 atoms): 21 to 69 s each on 8 vCPUs (AMD EPYC, Intel Xeon).", "r²SCAN+rVV10 relaxation in our DFT code, with the learned potential PET-MAD choosing the steps, 9 runs (60 to 85 atoms): 49 to 173 s each on 16 vCPUs (AMD EPYC, Intel Xeon).", "r²SCAN+rVV10 single point in our DFT code, with a search for lower electronic states, 12 runs (60 to 85 atoms): 115 to 298 s each on 16 vCPUs (AMD EPYC, AMD EPYC 9755, Intel Xeon).", "r²SCAN+rVV10 relaxation of a molecule in our DFT code, with the learned potential PET-MAD choosing the steps (25 atoms): 37 s on 8 vCPUs (AMD EPYC).", "r²SCAN+rVV10 single point of a molecule in our DFT code, with a search for lower electronic states (25 atoms): 50 s on 8 vCPUs (AMD EPYC).", "r²SCAN+rVV10 search for saddles and their ends in our DFT code, with the learned potential PET-MAD choosing the steps (85 atoms): 10,577 s on 16 vCPUs (Intel Xeon).", "search for the lowest product with the learned potential PET-MAD and D3(BJ) (85 atoms): 399 s on 16 vCPUs (AMD EPYC).", "rev-vdW-DF2 single point in our DFT code, with a search for lower electronic states, 2 runs (60 to 85 atoms): 76 to 166 s each on 16 vCPUs (AMD EPYC).", "RPBE single point in our DFT code, with a search for lower electronic states, 2 runs (60 to 85 atoms): 66 to 431 s each on 16 vCPUs (AMD EPYC, Intel Xeon).", "HSE06-D3(BJ) single point in our DFT code, with a search for lower electronic states (85 atoms): 30 s on one H100.", "rev-vdW-DF2 single point of a molecule in our DFT code, with a search for lower electronic states (25 atoms): 27 s on 8 vCPUs (AMD EPYC).", "RPBE single point of a molecule in our DFT code, with a search for lower electronic states (25 atoms): 16 s on 8 vCPUs (AMD EPYC).", "HSE06-D3(BJ) single point of a molecule in our DFT code, with a search for lower electronic states (25 atoms): 13 s on one H200.", "HSE06-D3(BJ) single point in our DFT code, with a search for lower electronic states (60 atoms): 32 s on one H200.", "rev-vdW-DF2 single points on 3 structures in our DFT code, with a search for lower electronic states (85 atoms): 326 s on 16 vCPUs (AMD EPYC).", "RPBE single points on 3 structures in our DFT code, with a search for lower electronic states (85 atoms): 461 s on 16 vCPUs (Intel Xeon).", "HSE06-D3(BJ) single points on 3 structures in our DFT code, with a search for lower electronic states (85 atoms): 85 s on one H100.", "r²SCAN+rVV10 force constants by finite differences in our DFT code, 4 runs (60 to 85 atoms): 729 to 3,584 s each on 16 vCPUs (AMD EPYC, Intel Xeon).", "r²SCAN+rVV10 force constants by finite differences in our DFT code (25 atoms): 372 s on 8 vCPUs (AMD EPYC)."]}